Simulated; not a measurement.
{"subject": "A step of wet etching: the Ga–N bond of GaF₂(H₂O)–NHGa(OH)₂(H₂O), attacked in water by H₃PO₄, with 3 further water molecules", "context": "The cluster is a free molecule that stands for one site of GaN, with no lattice to hold it. A metal starts with at most four neighbours here, fewer than it has in many solids, and so may react far more easily than its film. Its levels include its uptake of water, which is taken to be fast, so they aren't like for like with a nonmetal's. It can take up only the case's own few waters, which it shares with any second metal, so it may still have too few. The etchant is met in hot phosphoric acid. Clusters and etchants are crossed systematically, so this needn't be a workable etch, and one step's rate isn't a film's etch rate.", "cluster_smiles": "[OH][Ga]([OH])(<-[OH2])[NH:2][Ga:1](<-[OH2])([F])[F]", "etchant_smiles": "[OH:3]P(O)(O)=O", "numbered_atoms": "1 is the centre, 2 leaves it, and 3 or an atom like it attacks. Protons on N, O, S and halogens are free to move, so the names are of the starting forms.", "total_charge": 0, "method": {"search": "A learned potential (OrbMol-v2), with a correction for the solvent that we fitted to DFT, searched at random for the complexes, intermediates and saddles, with protons passing directly or by way of the other molecules. It kept only paths on which the named etchant breaks the named bond, though a water may bind the centre too, and which leave the cluster's other bonds whole. So an attack by another of the molecules, on another bond or on a capping group may be faster. It also left out structures with a further bridge to a metal, which can be much lower. Most of that search ran on a quicker network that we taught to copy the potential, which then refined the lowest. A second search tried more of the waters on each metal, and other ways of sharing them and their protons, at the minima and saddles of the likelier paths, and a third did so again at those that then seemed to decide the barrier. DFT converged those that seemed clearly lower, and ωB97M-V chose among them. B3LYP-D4 binds each of a metal's ligands about 10 kJ/mol more weakly than ωB97M-V. That, and its liking for H₃O⁺, were then allowed for in choosing those forms, the paths and the side wells. All structures are closed shells, so no path by way of radicals, or of the solid's own electrons and holes, was searched.", "structures_and_vibrations": "B3LYP-D4 in PySCF, in a C-PCM continuum of water with SMD's radii (but at least 2 Å for metals), then converged the lowest candidates, followed each saddle downhill to both its ends by relaxations in short steps, and gave the vibrations, by differences of its forces. Its basis is def2-SVP on H to F, and def2-TZVP on heavier atoms without the main groups' f functions, with diffuse functions on N, chalcogens and halogens. Every structure, vibration and energy here is from DFT or beyond. ", "energies": "Final energies are single points by PySCF, in the def2-TZVPD basis with density fitting, in SMD's continuum of water at 25 °C, with SMD18's radii for Br and I and at least 2 Å for each metal. Elements past Kr have def2's scalar-relativistic core potentials, and there is no other relativity, no spin–orbit coupling and no counterpoise correction. The second continuum is C-PCM, with 1.2 times the van der Waals radii (1.32 Å for H, and at least 2.4 Å for metals) and no surface tensions. The values in a vacuum are on the same structures. There most ions with two or more negative charges don't bind their last electrons, which only the basis holds in. CCSD(T) is a composite estimate of its basis limit in a vacuum, with ωB97M-V's solvation energy added: Hartree–Fock in quadruple zeta, MP2's correlation extrapolated from triple and quadruple zeta (both by PySCF), and Psi4's DLPNO-CCSD(T) less its local MP2 in triple zeta, with its normal cut-offs, but for a tight one on pairs and looser ones on triples. The bases are jun-cc-pV(n+d)Z for H, B to F and Al to Cl, cc-pwCVnZ for the d block, and aug-cc-pwCVnZ less its highest diffuse shell for the heavier p block, with core potentials from Cu on. The d block's outer cores and the heavier p block's d shells are correlated, and other cores are frozen. On 14 small reactions of ours, the local approximation was 0.014 eV (0.6% of their mean size) from canonical CCSD(T) on average, and at most 0.04 eV (3%), and bound every complex a little too weakly.", "charges_and_bond_orders": "Charges, Wiberg's bond orders (both in intrinsic atomic orbitals) and frontier levels are ωB97M-V's in SMD. Atoms are numbered by their lines in that point's own structure, and angles are in degrees.", "free_energies": "A free energy adds to each method's energy the zero-point and thermal terms of a rigid rotor and harmonic oscillator, with Grimme's free-rotor entropy for soft modes, at 1 mol/L. Each state is the lowest arrangement that was found for it, with no symmetry number or entropy of conformers, so values are for one bond. Changes of conformer and of hydrogen bonds, the moves of protons away from an intermediate's centre or within the reactants' and products' complexes, and a metal's uptake of water are all taken to be fast.", "barriers_and_rates": "The barrier is the largest rise in free energy along the path, from the separate reactants, their complex, or any intermediate that is reached before that rise's top. B3LYP-D4, with estimated thermal terms, judges which minima off the path are so reached. But where such a minimum seemed deep enough to raise the barrier, and its way in lay within about 30 kJ/mol of that top, ωB97M-V at 25 °C settles it for all methods. Every method's barrier is along the path that is lowest by ωB97M-V, which needn't be its own lowest. Rates are Eyring's, with no tunnelling or recrossing. The continuum is that of pure water at 25 °C at every temperature, which is a rough stand-in for a hot or concentrated bath, and its own entropy is counted in the energy. Bringing molecules together costs a gas's entropy here, so a barrier from the separate reactants probably grows too fast with temperature, by roughly 15 kJ/mol in 100 K, and these rates give no reliable activation energy."}, "known_errors": "These calculations missed their check against measurements, in every method. On 31 measured rates of molecules in water, ωB97M-V's barriers are 13 kJ/mol (17%) off on average, which is over a hundredfold in rate. It orders 49 of 53 clearly different pairs of molecules' rates rightly, but its differences are about as far off as the measured ones are large. Against 19 etch rates of Si, Ge and their compounds, each taken as one site's barrier, it's 27 kJ/mol (30%) off, and orders only 16 of 21 clear pairs rightly, so it doesn't predict selectivities. Its 22 activation energies are 30 kJ/mol (51%) too low on average. No molecule tested an oxidation, fluoride's attack on Si, or any bond of Si or Ge but Si–O, and nothing tested HfO₂, ZrO₂, a low-k film or any III–V compound but AlN. For metals, ωB97M-V's barriers are 15 kJ/mol (29%) too low on average for eight exchanges on dissolved Al and Ga. Against nine etch rates of metals' oxides they are 44 (54%) too low, and order only 8 of 14 clear pairs rightly. In our own tests, three new searches in place of the one, with an earlier and less thorough way of following them up, moved 102 barriers by 4 kJ/mol (6%) on average, 13 of them by over 10, and by at most 26. Converging and vibrating the structures again in a triple-zeta basis on every atom moved 21 smaller cases' barriers by 1.2 kJ/mol (1.4%) on average, and by at most 4. The forces leave out the grid's response. Adding it, on a finer grid, moved 34 structures' free energies by 0.3 kJ/mol on average (0.4% of a typical barrier), and by at most 3.", "separate_reactants": {"about": "The zero of every level is the cluster alone at 1 mol/L, and the etchant together with its waters at 1 mol/L, each in the continuum. The cluster's form has NH₂(Ga)(Ga) and OH(Ga) in place of the named form's NH(Ga)(Ga) and OH₂(Ga), since none was found that is clearly lower by ωB97M-V. Its metal has taken up no more water there, so the other levels include any that it then binds.", "cluster": {"centre": "Ga6", "centre's_charge": 1.48, "centre's_neighbours": [{"atoms": "Ga6–N5", "group": "NH₂(Ga), which leaves", "length_ang": 1.954, "bond_order": 0.55, "charge": -0.96, "hydrogen_bonds_accepted": 0}, {"atoms": "Ga6–O7", "group": "OH", "length_ang": 1.853, "bond_order": 0.62, "charge": -0.86, "hydrogen_bonds_accepted": 1, "angle_from_the_leaving_atom": 107}, {"atoms": "Ga6–F8", "group": "F", "length_ang": 1.814, "bond_order": 0.58, "charge": -0.63, "hydrogen_bonds_accepted": 0, "angle_from_the_leaving_atom": 110}, {"atoms": "Ga6–F9", "group": "F", "length_ang": 1.816, "bond_order": 0.58, "charge": -0.63, "hydrogen_bonds_accepted": 0, "angle_from_the_leaving_atom": 110}], "highest_filled_eV": -11.014, "lowest_empty_eV": 0.286}, "etchant_with_its_waters": {"molecules": "H₃PO₄ + 3 H₂O", "highest_filled_eV": -11.023, "imaginary_modes_counted_as_real_per_cm": ["14i"]}}, "mechanism": "binding first: the metal takes a new group, beside its waters or in place of one, and the bond breaks afterwards", "lowest_path_found": [{"point": "the reactants' complex", "molecules": "Ga₂H₁₂NO₆F₂⁺ + H₂PO₄⁻ + H₂O", "free_energy_at_25_C_kJ_per_mol": {"ωB97M-V": -30.5, "PBE0-D3(BJ)": -26.3, "r²SCAN-D4": -45.3, "LC-ωPBE-D3(BJ)": -23.7, "ωB97M-V in C-PCM": -33.3}, "energy_without_thermal_terms_by_ωB97M-V_kJ_per_mol": -117.7, "centre": "Ga6", "centre's_charge": 1.41, "centre's_neighbours": [{"atoms": "Ga6–N5", "group": "NH₂(Ga), which leaves", "length_ang": 1.962, "bond_order": 0.54, "charge": -0.95, "hydrogen_bonds_accepted": 0}, {"atoms": "Ga6–O7", "group": "OH₂", "length_ang": 1.928, "bond_order": 0.47, "charge": -0.71, "hydrogen_bonds_accepted": 0, "angle_from_the_leaving_atom": 123}, {"atoms": "Ga6–F8", "group": "F", "length_ang": 1.917, "bond_order": 0.44, "charge": -0.63, "hydrogen_bonds_accepted": 1, "angle_from_the_leaving_atom": 92}, {"atoms": "Ga6–F9", "group": "F", "length_ang": 1.825, "bond_order": 0.58, "charge": -0.64, "hydrogen_bonds_accepted": 0, "angle_from_the_leaving_atom": 121}, {"atoms": "Ga6–O16", "group": "OH₂", "length_ang": 2.068, "bond_order": 0.35, "charge": -0.71, "hydrogen_bonds_accepted": 0, "angle_from_the_leaving_atom": 92}]}, {"point": "saddle 1", "what": "Between the two ends of its descents, Ga6–O12 forms.", "unstable_mode_per_cm": "38i", "that_mode_mostly_changes": ["Ga6–O12"], "free_energy_at_25_C_kJ_per_mol": {"ωB97M-V": -8.3, "PBE0-D3(BJ)": -14.6, "r²SCAN-D4": -23.1, "LC-ωPBE-D3(BJ)": -7.7, "ωB97M-V in C-PCM": -16.2}, "energy_without_thermal_terms_by_ωB97M-V_kJ_per_mol": -78.1, "centre": "Ga6", "centre's_charge": 1.42, "centre's_neighbours": [{"atoms": "Ga6–N5", "group": "NH₂(Ga), which leaves", "length_ang": 1.955, "bond_order": 0.54, "charge": -0.95, "hydrogen_bonds_accepted": 0}, {"atoms": "Ga6–O7", "group": "OH", "length_ang": 1.853, "bond_order": 0.63, "charge": -0.84, "hydrogen_bonds_accepted": 1, "angle_from_the_leaving_atom": 118}, {"atoms": "Ga6–F8", "group": "F", "length_ang": 1.841, "bond_order": 0.55, "charge": -0.65, "hydrogen_bonds_accepted": 0, "angle_from_the_leaving_atom": 101}, {"atoms": "Ga6–F9", "group": "F", "length_ang": 1.825, "bond_order": 0.54, "charge": -0.59, "hydrogen_bonds_accepted": 1, "angle_from_the_leaving_atom": 118}, {"atoms": "Ga6–O12", "group": "O(P)", "length_ang": 2.684, "bond_order": 0.12, "charge": -0.97, "hydrogen_bonds_accepted": 2, "angle_from_the_leaving_atom": 81}]}, {"point": "intermediate 1", "what": "an intermediate with the bond whole, and a new group other than water on the metal", "molecules": "Ga₂H₁₂PNO₉F₂ + 2 H₂O", "free_energy_at_25_C_kJ_per_mol": {"ωB97M-V": -50.1, "PBE0-D3(BJ)": -38.1, "r²SCAN-D4": -58.9, "LC-ωPBE-D3(BJ)": -39.8, "ωB97M-V in C-PCM": -56.5}, "energy_without_thermal_terms_by_ωB97M-V_kJ_per_mol": -134.4, "centre": "Ga6", "centre's_charge": 1.33, "centre's_neighbours": [{"atoms": "Ga6–N5", "group": "NH₂(Ga), which leaves", "length_ang": 2.012, "bond_order": 0.48, "charge": -0.95, "hydrogen_bonds_accepted": 0}, {"atoms": "Ga6–O7", "group": "OH₂", "length_ang": 2.115, "bond_order": 0.32, "charge": -0.69, "hydrogen_bonds_accepted": 0, "angle_from_the_leaving_atom": 85}, {"atoms": "Ga6–F8", "group": "F", "length_ang": 1.906, "bond_order": 0.46, "charge": -0.62, "hydrogen_bonds_accepted": 1, "angle_from_the_leaving_atom": 169}, {"atoms": "Ga6–F9", "group": "F", "length_ang": 1.895, "bond_order": 0.47, "charge": -0.63, "hydrogen_bonds_accepted": 1, "angle_from_the_leaving_atom": 94}, {"atoms": "Ga6–O14", "group": "O(P)", "length_ang": 1.954, "bond_order": 0.45, "charge": -0.96, "hydrogen_bonds_accepted": 0, "angle_from_the_leaving_atom": 93}, {"atoms": "Ga6–O16", "group": "OH₂", "length_ang": 2.104, "bond_order": 0.32, "charge": -0.68, "hydrogen_bonds_accepted": 0, "angle_from_the_leaving_atom": 91}]}, {"point": "saddle 2", "what": "Between the two ends of its descents, Ga6–N5 breaks, H20 moves from O4 to O14 and H23 moves from O7 to N5.", "unstable_mode_per_cm": "193i", "that_mode_mostly_changes": ["N5–H23"], "free_energy_at_25_C_kJ_per_mol": {"ωB97M-V": 20.3, "PBE0-D3(BJ)": 24.1, "r²SCAN-D4": 6.8, "LC-ωPBE-D3(BJ)": 29.6, "ωB97M-V in C-PCM": 26.4}, "energy_without_thermal_terms_by_ωB97M-V_kJ_per_mol": -60.6, "centre": "Ga6", "centre's_charge": 1.38, "centre's_neighbours": [{"atoms": "Ga6–N5", "group": "NH₂(Ga), which leaves", "length_ang": 2.863, "bond_order": 0.11, "charge": -0.99, "hydrogen_bonds_accepted": 1}, {"atoms": "Ga6–O7", "group": "OH₂", "length_ang": 1.98, "bond_order": 0.41, "charge": -0.7, "hydrogen_bonds_accepted": 0, "angle_from_the_leaving_atom": 68}, {"atoms": "Ga6–F8", "group": "F", "length_ang": 1.847, "bond_order": 0.52, "charge": -0.61, "hydrogen_bonds_accepted": 1, "angle_from_the_leaving_atom": 168}, {"atoms": "Ga6–F9", "group": "F", "length_ang": 1.849, "bond_order": 0.51, "charge": -0.61, "hydrogen_bonds_accepted": 1, "angle_from_the_leaving_atom": 79}, {"atoms": "Ga6–O13", "group": "O(P)", "length_ang": 1.893, "bond_order": 0.55, "charge": -0.98, "hydrogen_bonds_accepted": 0, "angle_from_the_leaving_atom": 92}, {"atoms": "Ga6–O15", "group": "OH₂", "length_ang": 2.071, "bond_order": 0.34, "charge": -0.67, "hydrogen_bonds_accepted": 0, "angle_from_the_leaving_atom": 79}], "other_changing_bonds": [{"atoms": "O4–H20", "length_ang": 1.034, "bond_order": 0.63}, {"atoms": "N5–H23", "length_ang": 1.977, "bond_order": 0.06}, {"atoms": "O14–H20", "length_ang": 1.519, "bond_order": 0.19}]}, {"point": "the products' complex", "molecules": "GaH₈PO₇F₂ + GaH₆NO₃ + H₂O", "free_energy_at_25_C_kJ_per_mol": {"ωB97M-V": -75.1, "PBE0-D3(BJ)": -66.1, "r²SCAN-D4": -86.7, "LC-ωPBE-D3(BJ)": -67.2, "ωB97M-V in C-PCM": -82.9}, "energy_without_thermal_terms_by_ωB97M-V_kJ_per_mol": -152.4, "centre": "Ga6", "centre's_charge": 1.35, "centre's_neighbours": [{"atoms": "Ga6–N5", "group": "NH₃(Ga), which leaves", "length_ang": 4.003, "bond_order": 0, "charge": -0.79, "hydrogen_bonds_accepted": 0}, {"atoms": "Ga6–O7", "group": "OH₂", "length_ang": 2.047, "bond_order": 0.36, "charge": -0.7, "hydrogen_bonds_accepted": 0}, {"atoms": "Ga6–F8", "group": "F", "length_ang": 1.883, "bond_order": 0.47, "charge": -0.64, "hydrogen_bonds_accepted": 1}, {"atoms": "Ga6–F9", "group": "F", "length_ang": 1.861, "bond_order": 0.52, "charge": -0.67, "hydrogen_bonds_accepted": 0}, {"atoms": "Ga6–O13", "group": "O(P)", "length_ang": 1.926, "bond_order": 0.49, "charge": -0.97, "hydrogen_bonds_accepted": 0}, {"atoms": "Ga6–O15", "group": "OH₂", "length_ang": 2.123, "bond_order": 0.31, "charge": -0.68, "hydrogen_bonds_accepted": 0}, {"atoms": "Ga6–O17", "group": "OH₂", "length_ang": 2.031, "bond_order": 0.37, "charge": -0.7, "hydrogen_bonds_accepted": 0}], "imaginary_modes_counted_as_real_per_cm": ["5i"]}], "barrier": {"at_25_C_kJ_per_mol": {"ωB97M-V": 70.4, "PBE0-D3(BJ)": 62.1, "r²SCAN-D4": 65.7, "LC-ωPBE-D3(BJ)": 69.4, "ωB97M-V in C-PCM": 82.9}, "range_over_the_methods_kJ_per_mol": 20.8, "that_range_as_percent_of_ωB97M-V's_barrier": 30, "by_ωB97M-V_it_runs": "from intermediate 1 to saddle 2", "its_parts_by_ωB97M-V_kJ_per_mol": {"energy_in_a_vacuum": 62.4, "the_continuum": 11.4, "zero_point_energy": -3.8, "thermal_enthalpy": -1.6, "minus_T_times_entropy": 1.9}, "the_same_rise_by_the_structures'_B3LYP-D4_kJ_per_mol": 67.6}, "rates": [{"celsius": 25, "barrier_by_ωB97M-V_kJ_per_mol": 70.4, "log10_of_the_rate_per_second_with_1_mol_per_L_of_etchant": {"ωB97M-V": 0.5, "PBE0-D3(BJ)": 1.9, "r²SCAN-D4": 1.3, "LC-ωPBE-D3(BJ)": 0.6, "ωB97M-V in C-PCM": -1.7}}, {"celsius": 80, "barrier_by_ωB97M-V_kJ_per_mol": 70.8, "log10_of_the_rate_per_second_with_1_mol_per_L_of_etchant": {"ωB97M-V": 2.4, "PBE0-D3(BJ)": 3.6, "r²SCAN-D4": 3.1, "LC-ωPBE-D3(BJ)": 2.5, "ωB97M-V in C-PCM": 0.5}}, {"celsius": 160, "barrier_by_ωB97M-V_kJ_per_mol": 71.6, "log10_of_the_rate_per_second_with_1_mol_per_L_of_etchant": {"ωB97M-V": 4.3, "PBE0-D3(BJ)": 5.3, "r²SCAN-D4": 4.9, "LC-ωPBE-D3(BJ)": 4.4, "ωB97M-V in C-PCM": 2.8}}], "net_reaction": {"about": "That bond's reaction with the neutral reagent, between separate molecules in the continuum with no explicit water, each at 1 mol/L but for water, which is pure. The form of [OH][Ga]([OH])(<-[OH2])[NH][Ga](<-[OH2])([F])[F] that is used has NH₂(Ga)(Ga) and OH(Ga) in place of the named form's NH(Ga)(Ga) and OH₂(Ga), since none was found that is clearly lower by ωB97M-V. The form of [NH2][Ga]([OH])([OH])<-[OH2] that is used has NH₃(Ga) and OH(Ga) in place of the named form's NH₂(Ga) and OH₂(Ga), since none was found that is clearly lower by ωB97M-V. Against eight measured equilibria, ωB97M-V's net reactions are 28 kJ/mol (109%) too favourable for the four in which HF replaces a borate's OH, and 6 (47%) off on average for the rest.", "smiles": "O=P(O)(O)O + [OH][Ga]([OH])(<-[OH2])[NH][Ga](<-[OH2])([F])[F] >> O=P(O)(O)[O][Ga](<-[OH2])([F])[F] + [NH2][Ga]([OH])([OH])<-[OH2]", "free_energy_at_25_C_kJ_per_mol": {"ωB97M-V": -30.0, "PBE0-D3(BJ)": -27.2, "r²SCAN-D4": -30.1, "LC-ωPBE-D3(BJ)": -29.3, "CCSD(T)": -31.3, "ωB97M-V in C-PCM": -28.9}, "energy_without_thermal_terms_by_ωB97M-V_kJ_per_mol": -26.1}, "other_saddles_or_held_points": {"about": "These are the structures' own B3LYP-D4 energies, with no thermal terms, above the reactants' complex. None is on the paths above.", "list": [{"between": ["intermediate 1", "an intermediate with the bond whole, and a new group other than water on the metal"], "is_a_saddle": true, "energy_kJ_per_mol": 8.4, "changing_bonds_ang": ["Ga–O 2.55"]}, {"between": ["the products' complex", "an intermediate with the bond whole, and a new group other than water on the metal"], "is_a_saddle": true, "energy_kJ_per_mol": 74.2, "changing_bonds_ang": ["N–Ga 2.93", "N–H 1.88", "Ga–O 2.02"]}]}, "starts_in_the_search": 9634, "series": ["MF₂(H₂O)–NHM(OH)₂(H₂O), in which what changes is the element M", "GaF₂(H₂O)–NHGa(OH)₂(H₂O) with each etchant"], "structures_ang": {"the separate cluster": ["O 2.055 1.283 -0.583", "Ga 1.309 -0.210 0.163", "O 2.299 -1.629 0.749", "O 0.281 0.423 1.727", "N -0.106 -0.817 -1.055", "Ga -1.832 0.097 -0.979", "O -2.027 0.752 0.743", "F -1.880 1.411 -2.228", "F -3.159 -1.073 -1.387", "H 2.783 1.637 -0.051", "H 3.164 -1.355 1.088", "H -0.265 -1.819 -0.893", "H 0.265 -0.198 2.475", "H 0.250 -0.750 -2.016", "H -2.440 1.628 0.788", "H -0.698 0.621 1.458"], "the reactants' complex": ["O 0.827 -0.655 1.567", "Ga 0.930 -1.708 0.038", "O 1.663 -3.399 0.077", "O -1.021 -2.357 0.427", "N 0.380 -0.955 -1.710", "Ga 0.299 0.997 -1.887", "O 0.186 2.178 -0.368", "F 2.208 1.139 -1.777", "F 0.213 1.786 -3.531", "O -1.345 0.029 2.571", "P -2.308 0.707 1.538", "O -2.523 -0.208 0.338", "O -1.871 2.100 1.151", "O -3.637 0.776 2.434", "O 2.889 -0.929 -0.352", "O -1.768 0.980 -1.852", "O 2.192 1.815 1.363", "H 1.398 0.139 1.531", "H 1.005 -4.066 0.318", "H -1.347 -3.031 -0.190", "H -1.671 -1.587 0.384", "H 1.050 -1.297 -2.407", "H -0.657 2.160 0.217", "H 0.968 2.110 0.248", "H -0.420 -0.272 2.148", "H 2.219 2.406 2.132", "H -2.135 0.495 -1.041", "H 3.445 -1.544 -0.857", "H 2.802 -0.108 -0.909", "H -0.525 -1.358 -1.971", "H -2.165 0.566 -2.635", "H -4.368 1.260 2.014", "H 3.089 1.830 0.991"], "saddle 1": ["O 1.827 -2.164 1.665", "Ga 1.580 -2.147 -0.179", "O 2.130 -3.553 -1.196", "O -0.345 -2.168 -0.362", "N 2.240 -0.376 -0.692", "Ga 1.124 1.075 -1.381", "O 0.935 2.591 -0.332", "F 2.145 1.642 -2.805", "F -0.402 0.623 -2.275", "O 0.520 -0.395 2.877", "P -0.263 0.649 2.037", "O -0.478 0.233 0.601", "O 0.500 2.015 2.067", "O -1.583 0.832 2.855", "O -2.786 1.243 -0.567", "O -1.121 -1.890 -2.824", "O -3.198 2.525 1.776", "H 1.639 -3.028 2.064", "H 3.096 -3.614 -1.244", "H -0.664 -2.162 -1.326", "H -0.629 -1.292 0.038", "H 2.985 -0.505 -1.386", "H 0.737 2.338 1.101", "H 1.625 3.246 -0.521", "H 1.071 -1.134 2.370", "H -4.117 2.422 2.069", "H 2.712 0.002 0.139", "H -2.540 1.716 -1.376", "H -1.942 0.851 -0.248", "H -0.527 -2.317 -3.460", "H -0.861 -0.941 -2.816", "H -2.240 1.523 2.479", "H -3.168 2.162 0.852"], "intermediate 1": ["O 1.143 -1.793 -0.969", "Ga -0.144 -0.765 -1.857", "O -0.373 -1.272 -3.607", "O -1.928 -0.941 -1.168", "N 0.356 1.084 -1.521", "Ga 0.843 1.493 0.389", "O 2.544 0.290 0.026", "F 1.643 1.803 2.090", "F -0.618 2.671 0.646", "O -1.196 -1.654 2.761", "P 0.043 -1.049 2.185", "O 0.892 -0.361 3.343", "O 0.980 -2.180 1.585", "O -0.189 -0.011 1.088", "O -2.790 1.294 -0.118", "O 2.050 3.102 -0.229", "O -2.439 -2.775 0.603", "H 1.465 -2.540 -1.495", "H 0.468 -1.296 -4.088", "H -2.110 -1.675 -0.488", "H -2.279 -0.078 -0.767", "H 1.137 1.329 -2.138", "H 3.031 0.082 0.839", "H 2.256 -0.580 -0.357", "H -0.416 1.697 -1.799", "H 1.303 0.489 3.021", "H 1.054 -2.117 0.575", "H -2.026 1.848 0.178", "H -3.279 1.843 -0.749", "H 1.576 3.808 -0.703", "H 2.475 3.536 0.530", "H -2.079 -2.423 1.458", "H -3.395 -2.859 0.735"], "saddle 2": ["O -1.900 -1.666 -1.110", "Ga -1.948 -1.609 0.830", "O -3.314 -2.681 1.395", "O -2.706 0.168 1.106", "N -0.176 -1.560 1.449", "Ga 1.690 0.251 0.250", "O 0.562 1.140 1.614", "F 2.963 1.529 -0.144", "F 2.225 -1.358 -0.487", "O -1.809 0.707 -2.166", "P -0.766 1.471 -1.388", "O -0.340 2.735 -2.253", "O 0.511 0.610 -1.187", "O -1.265 1.948 -0.009", "O 2.752 -0.392 1.908", "O 1.920 3.734 -1.320", "O 0.358 -2.763 -1.847", "H -1.929 -0.748 -1.558", "H -2.986 -3.497 1.802", "H -2.188 0.939 0.651", "H -3.648 0.266 0.889", "H 0.399 -2.228 0.930", "H 0.120 0.327 1.958", "H -0.174 1.609 1.088", "H -0.104 -1.839 2.432", "H 0.500 3.176 -1.909", "H 0.531 -2.685 -2.798", "H 3.549 -0.906 1.694", "H 3.035 0.309 2.521", "H 2.335 2.963 -0.867", "H 1.784 4.394 -0.623", "H 1.069 -2.241 -1.409", "H -1.048 -2.103 -1.442"], "the products' complex": ["O -3.876 -1.678 2.235", "Ga -2.507 -1.231 1.096", "O -1.539 0.285 1.627", "O -3.151 -1.032 -0.630", "N -1.147 -2.679 1.000", "Ga 1.736 -0.318 -0.462", "O 1.043 0.023 1.434", "F 1.230 -2.128 -0.334", "F 2.668 -0.494 -2.064", "O -2.195 0.845 -2.091", "P -0.816 1.400 -1.560", "O -0.288 2.399 -2.537", "O 0.057 0.178 -1.266", "O -1.106 2.135 -0.181", "O 3.479 -0.909 0.598", "O 2.316 2.940 -2.463", "O 2.502 1.553 -0.268", "H -2.596 0.096 -1.515", "H -1.827 0.629 2.487", "H 1.356 -0.623 2.085", "H -1.327 1.486 0.559", "H -0.293 -2.425 0.461", "H -0.838 -2.948 1.940", "H 0.041 0.095 1.547", "H -1.544 -3.520 0.568", "H -4.119 -1.036 -0.661", "H 2.478 2.126 -1.104", "H 3.739 -1.825 0.400", "H 4.261 -0.366 0.403", "H 2.441 3.893 -2.336", "H 1.332 2.809 -2.558", "H 2.070 2.063 0.436", "H -3.578 -1.742 3.155"]}, "run_times": ["search by a learned potential (OrbMol-v2) plus a model of solvation (33 atoms): 783 s on 32 vCPUs (Intel Xeon).", "convergence of saddles, with the descents to their ends, by B3LYP-D4 in C-PCM water, in PySCF, 5 runs (33 atoms): 1,100 to 2,149 s each on 16 vCPUs (AMD EPYC, Intel Xeon).", "relaxation of the lowest candidates by B3LYP-D4 in C-PCM water, in PySCF, 7 runs (33 atoms): 186 to 1,735 s each on 16 vCPUs (AMD EPYC, Intel Xeon).", "search by a learned potential (OrbMol-v2) plus a model of solvation, 11 runs (11 to 33 atoms): 32 to 2,336 s each on 16 vCPUs (AMD EPYC, Intel Xeon).", "vibrations by B3LYP-D4 in C-PCM water, in PySCF, 12 runs (33 atoms): 809 to 1,255 s each on 32 vCPUs (AMD EPYC, Intel Xeon).", "def2-TZVPD single points in PySCF, in four functionals in SMD water, and in ωB97M-V also in C-PCM and a vacuum, 10 runs (33 atoms): 794 to 1,596 s each on 16 vCPUs (AMD EPYC, Intel Xeon).", "relaxation of the lowest candidates by B3LYP-D4 in C-PCM water, in PySCF, 2 runs (13 to 16 atoms): 165 to 359 s each on 8 vCPUs (AMD EPYC).", "vibrations by B3LYP-D4 in C-PCM water, in PySCF, 4 runs (13 to 17 atoms): 199 to 305 s each on 16 vCPUs (AMD EPYC, Intel Xeon).", "relaxation of the lowest candidates by B3LYP-D4 in C-PCM water, in PySCF, 4 runs (8 to 17 atoms): 66 to 276 s each on 4 vCPUs (AMD EPYC, Intel Xeon).", "def2-TZVPD single points in PySCF, in four functionals in SMD water, and in ωB97M-V also in C-PCM and a vacuum, 6 runs (8 to 17 atoms): 112 to 616 s each on 4 vCPUs (AMD EPYC, Intel Xeon).", "search by a learned potential (OrbMol-v2) plus a model of solvation (8 atoms): 161 s on 4 vCPUs (AMD EPYC).", "vibrations by B3LYP-D4 in C-PCM water, in PySCF, 2 runs (8 to 11 atoms): 79 to 186 s each on 4 vCPUs (AMD EPYC)."]}